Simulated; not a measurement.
{"material": "amorphous SiO₂/largely crystalline HfO₂ with an oxide layer of 50% Ba and 50% Dy", "family": "dipole layers between amorphous silica and largely crystalline hafnia", "design": {"dopant": "Dy", "codopant": "Ba", "share": 50}, "added_cations_1e14_per_cm2": {"Ba": 3.63, "Dy": 3.63}, "method": "Learned potentials made this structure. NEP89 quenched the two films, and PET-MAD relaxed them, and then, with every mass set to 25 u, melted the middle of the stack at 5000 K, held it at 3200 K for 4.5 ps, cooled it to 1400 K in 9 ps and then to 100 K, and relaxed it. r²SCAN in our DFT code at 500 eV (PAW, Γ point, dipole correction) then relaxed it for up to 12 steps, towards 0.12 eV/Å. Atoms tagged 0 stayed where the potentials put them, and those tagged 2 moved as one body. The undoped stacks' and crystalline oxides' values were calculated beforehand in our DFT code, with the same PAW files. A threshold shift is the vacuum step of a blank, which is the same stack with a layer of HfO₂, less this stack's. The learned potential is poor for open 4f shells, so it melted Y in place of Dy, and only the DFT relaxation tells the two apart. There Dy is trivalent, with its 4f electrons held in the core, so their levels are left out of the gap.", "check_against_measurements": "This method missed its check: for six elements, differences between mean shifts were 0.32 V off, where 0.25 was allowed and predicting no change gives 0.44. That supports a large change's direction, and not its size. The other quantities are unchecked. No measured shift was compared for Ba. Measured with Dy alone, in other stacks: about −0.25 V from a 1 nm cap, of which an unknown share reached the interface (Van Elshocht et al., Journal of Vacuum Science and Technology B 27, 209, 2009).", "limits": "There is no silicon channel, gate metal or fixed charge, and the layer was put at the interface by hand. The potentials have no explicit long-range electrostatics. PET-MAD's energies favour large dipoles more than r²SCAN's do, so it probably exaggerates differences between layers. The slab's free faces can set its gap. The melt's height is fixed by an assumed volume for each oxide, which the added thickness mostly repeats.", "note": "This is one small glass. Its step scatters from glass to glass by 0.6 to 1.2 V, depending on the layer, so only the mean of many is a prediction. A state's shares are as our DFT code divides it among the atoms, and another division would give other shares.", "caution": "Some of these results are doubtful; see the notes after them.", "zero_of_the_shifts": "The blank only adds HfO₂ to HfO₂, which should shift nothing, yet its vacuum step lies 0.26 ± 0.05 V from that of the stack with no layer, for an unknown cause. So the zero of these shifts is unsure by about that much, and those from the blank were mostly more negative than the measured ones.", "threshold_shift_of_all_cells_V": {"mean": -0.98, "standard_error": 0.08, "cells": 128, "mean_from_the_stack_with_no_layer": -0.715}, "r2SCAN": {"vacuum_step_hafnia_less_silica_eV": 0.221, "slab_gap_eV": 3.835, "highest_filled_state_shares": {"O": 0.94, "Si": 0.0, "Hf": 0.02, "Dy": 0.01, "Ba": 0.02}, "lowest_empty_state_shares": {"O": 0.7, "Si": 0.22, "Hf": 0.0, "Dy": 0.03, "Ba": 0.04}, "threshold_shift_V": -2.148, "largest_force_left_eV_per_angstrom": 0.095, "dopants": {"Ba": {"effective_coordination_number": 6.05, "oxygen_bond_angstrom": 2.764, "share_of_its_oxygens_on_Si": 0.73, "share_of_its_oxygens_on_Hf": 0.27}, "Dy": {"effective_coordination_number": 4.85, "oxygen_bond_angstrom": 2.203, "share_of_its_oxygens_on_Si": 0.5, "share_of_its_oxygens_on_Hf": 0.5}}, "Si_O_Si_bridges": 42, "oxygens_on_one_Si": 12, "O_O_bonds": 0}, "structure_from_the_learned_potentials": {"cell_angstrom": [10.5, 10.5, 29.0], "elements": "O O O O Si O O Si Si Si O O Si O O O O Si Si O O O O O Si Si O Si O O O O O Si Si Si O Si Si Si Si O O O O O O Si O O O O O O O O O O Si Si Si O O Si O O Si O O O Si O O O O O Hf O O Hf O O O O Hf O O O O O O O Hf O Hf O Hf O O Hf O O Hf Hf Hf Hf O Hf Hf O O Hf O O Hf O O O O O O Hf Hf O Hf O O O O O Hf Hf Hf O O Hf O Hf O O Hf O O O O Dy Ba Ba Dy O Dy Ba O Ba O O O Dy O O O O", "tags": "101101000001100010010001011001010111111110001101100101011110111010010001211112222122122111112211122211121112211212122121211121121212222212211222111111111111111111", "positions_angstrom": [[1.907, 6.566, 10.483], [8.428, 9.501, 7.301], [1.249, 2.571, 9.487], [3.32, 5.462, 12.588], [6.46, 1.243, 5.824], [9.956, 6.467, 12.58], [7.334, 5.438, 5.541], [0.918, 10.482, 6.339], [5.293, 10.36, 8.069], [8.407, 6.592, 6.0], [3.147, 2.494, 5.908], [8.863, 4.002, 12.174], [5.61, 9.3, 15.623], [2.041, 4.934, 5.878], [6.105, 4.55, 7.791], [6.341, 0.931, 7.417], [5.254, 9.914, 14.102], [0.314, 2.493, 8.151], [7.405, 8.448, 7.996], [1.944, 9.625, 9.937], [0.814, 1.424, 7.061], [8.409, 8.034, 5.169], [5.873, 8.886, 7.608], [4.598, 5.168, 10.064], [0.693, 5.272, 6.745], [4.415, 0.402, 13.107], [5.132, 0.058, 9.656], [3.574, 0.929, 5.953], [9.287, 2.164, 8.544], [5.377, 2.72, 9.6], [3.861, 0.274, 7.428], [3.549, 9.806, 12.114], [2.281, 0.068, 5.441], [0.555, 9.372, 9.109], [4.138, 4.541, 11.581], [9.171, 5.469, 11.583], [5.623, 4.335, 12.264], [0.65, 6.472, 9.516], [9.001, 1.261, 9.876], [9.861, 2.758, 12.535], [2.014, 10.015, 11.55], [7.872, 6.982, 7.492], [10.147, 10.115, 5.39], [5.003, 0.852, 5.154], [7.014, 8.558, 15.411], [10.399, 7.945, 9.494], [0.218, 3.897, 7.41], [5.832, 1.366, 10.406], [1.763, 1.096, 11.598], [9.927, 5.966, 5.974], [1.153, 6.205, 7.973], [7.634, 6.08, 11.577], [7.592, 0.254, 5.164], [0.986, 9.05, 12.303], [3.555, 4.084, 7.918], [7.419, 1.089, 10.143], [3.266, 3.236, 11.138], [5.468, 1.116, 11.964], [1.786, 2.6, 11.04], [6.264, 4.364, 6.16], [6.482, 5.701, 12.719], [9.862, 10.381, 9.619], [9.942, 5.495, 10.124], [4.898, 4.13, 8.832], [9.537, 1.667, 11.339], [6.743, 2.852, 5.71], [3.355, 4.049, 6.292], [0.833, 3.406, 12.078], [0.94, 9.397, 7.543], [4.732, 4.597, 5.604], [8.635, 9.6, 5.692], [7.353, 8.481, 9.604], [4.556, 9.612, 22.03], [5.953, 0.774, 19.65], [8.4, 9.719, 18.253], [0.663, 7.896, 19.931], [9.794, 4.09, 17.972], [7.324, 0.866, 23.79], [2.026, 9.61, 21.824], [0.784, 2.612, 23.412], [7.324, 7.868, 23.801], [7.925, 6.867, 18.067], [7.324, 4.361, 23.796], [4.881, 4.366, 23.838], [4.467, 0.908, 18.312], [4.881, 7.86, 23.841], [4.56, 2.614, 22.025], [8.396, 7.892, 20.253], [8.439, 0.894, 20.263], [8.355, 4.447, 19.932], [0.628, 4.163, 19.774], [0.01, 6.067, 18.404], [6.029, 2.613, 23.419], [9.803, 9.612, 22.033], [4.421, 4.285, 18.222], [3.146, 4.37, 20.001], [7.074, 2.69, 19.619], [4.882, 0.865, 23.841], [7.275, 6.121, 21.841], [6.028, 9.612, 23.422], [0.691, 0.836, 20.109], [0.555, 4.383, 16.393], [9.75, 0.788, 18.682], [0.779, 6.113, 23.415], [1.826, 2.546, 19.649], [1.852, 9.595, 19.708], [8.442, 2.361, 18.141], [3.441, 7.862, 22.31], [6.024, 6.113, 23.422], [3.178, 7.824, 20.15], [0.471, 2.27, 17.985], [8.688, 7.864, 22.323], [2.727, 6.312, 18.05], [7.274, 9.614, 21.837], [6.977, 6.109, 19.637], [4.558, 6.114, 22.022], [10.136, 4.366, 23.843], [5.691, 2.67, 17.96], [2.078, 7.866, 23.788], [3.144, 2.475, 18.028], [9.804, 6.116, 22.029], [1.589, 6.013, 19.764], [7.149, 9.616, 19.794], [3.25, 0.882, 20.132], [3.444, 4.364, 22.307], [4.607, 8.061, 16.181], [5.812, 8.182, 19.527], [2.031, 2.615, 21.824], [5.398, 6.09, 18.233], [2.078, 4.36, 23.781], [4.226, 7.757, 18.334], [3.446, 0.863, 22.307], [8.692, 4.365, 22.322], [10.137, 0.864, 23.841], [9.807, 2.616, 22.029], [0.783, 9.61, 23.414], [0.455, 9.683, 18.161], [8.694, 0.864, 22.319], [2.077, 0.86, 23.778], [5.86, 4.314, 19.834], [9.652, 7.986, 18.452], [2.028, 6.119, 21.828], [10.135, 7.861, 23.845], [7.28, 2.618, 21.835], [6.892, 5.453, 14.265], [8.025, 6.68, 15.925], [4.802, 7.871, 10.442], [8.676, 8.804, 11.777], [4.371, 6.223, 14.762], [9.777, 2.204, 13.995], [1.182, 6.365, 16.413], [6.964, 2.93, 15.564], [2.321, 6.834, 14.654], [1.676, 2.346, 15.417], [9.921, 7.62, 16.392], [5.516, 6.991, 12.727], [3.582, 1.465, 13.898], [1.57, 6.89, 12.648], [4.317, 4.599, 16.19], [3.319, 9.643, 18.214], [8.324, 4.612, 16.703], [5.448, 0.032, 16.703]]}, "structure_after_r2SCAN": {"cell_angstrom": [10.5, 10.5, 29.0], "elements": "O O O O Si O O Si Si Si O O Si O O O O Si Si O O O O O Si Si O Si O O O O O Si Si Si O Si Si Si Si O O O O O O Si O O O O O O O O O O Si Si Si O O Si O O Si O O O Si O O O O O Hf O O Hf O O O O Hf O O O O O O O Hf O Hf O Hf O O Hf O O Hf Hf Hf Hf O Hf Hf O O Hf O O Hf O O O O O O Hf Hf O Hf O O O O O Hf Hf Hf O O Hf O Hf O O Hf O O O O Dy Ba Ba Dy O Dy Ba O Ba O O O Dy O O O O", "tags": "101101000001100010010001011001010111111110001101100101011110111010010001211112222122122111112211122211121112211212122121211121121212222212211222111111111111111111", "positions_angstrom": [[2.094, 6.731, 10.386], [8.428, 9.501, 7.301], [1.283, 2.562, 9.457], [3.339, 5.403, 12.548], [6.46, 1.243, 5.824], [9.906, 6.519, 12.69], [7.334, 5.438, 5.541], [0.918, 10.482, 6.339], [5.293, 10.36, 8.069], [8.407, 6.592, 6.0], [3.147, 2.494, 5.908], [8.964, 4.041, 12.19], [6.213, 9.438, 15.094], [2.041, 4.934, 5.878], [6.105, 4.55, 7.791], [6.341, 0.931, 7.417], [5.682, 9.881, 13.574], [0.314, 2.493, 8.151], [7.405, 8.448, 7.996], [1.977, 9.698, 9.874], [0.814, 1.424, 7.061], [8.409, 8.034, 5.169], [5.873, 8.886, 7.608], [4.588, 5.184, 10.02], [0.693, 5.272, 6.745], [4.586, 0.371, 12.912], [5.146, 0.086, 9.64], [3.574, 0.929, 5.953], [9.287, 2.164, 8.544], [5.412, 2.729, 9.506], [3.861, 0.274, 7.428], [3.653, 9.84, 11.942], [2.281, 0.068, 5.441], [0.563, 9.388, 9.118], [4.177, 4.534, 11.528], [9.284, 5.506, 11.588], [5.703, 4.326, 12.106], [0.771, 6.534, 9.516], [9.026, 1.25, 9.865], [9.95, 2.778, 12.49], [2.081, 10.039, 11.496], [7.872, 6.982, 7.492], [10.147, 10.115, 5.39], [5.003, 0.852, 5.154], [7.613, 8.746, 14.667], [10.447, 7.946, 9.493], [0.218, 3.897, 7.41], [5.877, 1.406, 10.315], [1.816, 1.118, 11.602], [9.927, 5.966, 5.974], [1.153, 6.205, 7.973], [7.767, 6.013, 11.264], [7.592, 0.254, 5.164], [1.072, 9.06, 12.227], [3.555, 4.084, 7.918], [7.448, 1.084, 10.099], [3.33, 3.214, 11.072], [5.494, 1.3, 11.854], [1.844, 2.596, 10.993], [6.264, 4.364, 6.16], [6.591, 5.715, 12.372], [9.877, 10.386, 9.608], [10.22, 5.489, 10.238], [4.898, 4.13, 8.832], [9.57, 1.714, 11.302], [6.743, 2.852, 5.71], [3.355, 4.049, 6.292], [0.918, 3.422, 12.04], [0.94, 9.397, 7.543], [4.732, 4.597, 5.604], [8.635, 9.6, 5.692], [7.341, 8.51, 9.59], [5.054, 9.878, 21.367], [6.422, 1.004, 18.993], [8.864, 10.002, 17.583], [1.14, 8.191, 19.261], [10.181, 4.366, 17.4], [7.823, 1.132, 23.126], [2.525, 9.876, 21.16], [1.283, 2.878, 22.749], [7.822, 8.134, 23.138], [8.356, 7.206, 17.374], [7.822, 4.627, 23.133], [5.379, 4.632, 23.175], [4.934, 1.135, 17.665], [5.379, 8.126, 23.178], [5.058, 2.88, 21.362], [8.893, 8.16, 19.579], [8.92, 1.135, 19.6], [8.85, 4.703, 19.244], [1.1, 4.431, 19.168], [0.411, 6.335, 17.837], [6.528, 2.879, 22.755], [10.301, 9.878, 21.37], [4.841, 4.515, 17.659], [3.619, 4.614, 19.372], [7.521, 2.926, 18.982], [5.38, 1.131, 23.178], [7.774, 6.387, 21.177], [6.526, 9.878, 22.758], [1.162, 1.1, 19.451], [0.791, 4.778, 15.699], [10.224, 1.055, 18.02], [1.277, 6.379, 22.751], [2.278, 2.806, 19.028], [2.339, 9.866, 19.047], [8.87, 2.582, 17.495], [3.939, 8.129, 21.646], [6.522, 6.379, 22.758], [3.657, 8.122, 19.537], [0.905, 2.599, 17.362], [9.186, 8.13, 21.66], [3.188, 6.59, 17.513], [7.772, 9.88, 21.173], [7.465, 6.364, 18.954], [5.056, 6.381, 21.358], [10.635, 4.632, 23.18], [6.117, 2.91, 17.341], [2.576, 8.132, 23.124], [3.584, 2.684, 17.417], [10.302, 6.382, 21.365], [2.009, 6.291, 19.17], [7.635, 9.864, 19.145], [3.735, 1.125, 19.466], [3.942, 4.63, 21.643], [5.256, 8.232, 15.702], [6.321, 8.374, 18.944], [2.529, 2.881, 21.16], [5.856, 6.29, 17.573], [2.576, 4.626, 23.118], [4.729, 7.985, 17.787], [3.944, 1.129, 21.644], [9.19, 4.631, 21.658], [10.636, 1.13, 23.178], [10.305, 2.882, 21.366], [1.281, 9.876, 22.75], [0.946, 9.973, 17.492], [9.193, 1.13, 21.655], [2.576, 1.127, 23.114], [6.353, 4.564, 19.22], [10.111, 8.292, 17.782], [2.526, 6.385, 21.165], [10.633, 8.127, 23.182], [7.778, 2.884, 21.172], [7.052, 5.644, 13.909], [8.581, 6.778, 15.284], [4.622, 7.879, 10.176], [8.378, 8.886, 11.982], [4.702, 6.455, 14.406], [9.858, 2.219, 13.942], [1.652, 6.649, 15.937], [7.499, 2.966, 15.081], [2.758, 7.326, 14.239], [2.15, 2.772, 15.005], [10.411, 7.876, 15.763], [5.615, 6.994, 12.276], [3.796, 1.274, 13.895], [1.595, 6.936, 12.547], [4.361, 4.794, 15.686], [3.838, 9.862, 17.563], [8.625, 4.84, 16.239], [6.102, 0.207, 16.117]]}, "notes_on_the_results": {"known_limit": "Where our DFT code holds a lanthanide's 4f shell in the core, it uses pslibrary's PAW files with an added f projector. That projector was set by agreement with VASP, so a repeat in VASP isn't wholly independent. "}, "run_times": ["melt and quench of 2 cells with the learned potential PET-MAD, 64 runs (162 atoms): 2,044 to 5,319 s each on 4 vCPUs (AMD EPYC, Intel Xeon).", "r²SCAN relaxation in our DFT code, 128 runs (162 atoms): 120 to 1,355 s each on 16 vCPUs (AMD EPYC, Intel Xeon).", "HSE06 single point in our DFT code, 4 runs (162 atoms): 487 to 841 s each on 16 vCPUs (AMD EPYC)."]}